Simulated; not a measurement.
{"formula": "Zr2TiIr2", "space_group": "Immm", "property": "relaxed structure and formation energy", "method": {"name": "r²SCAN", "program": "dft", "known_error": "On alloys and other crystals with few anions or none in our tests, it missed measured formation enthalpies by 0.05 eV per atom and volumes by 1.5% on average. Its competing phases and elements may have used any of our builds. Put on one zero, their energies agreed within 0.13 meV per atom in nine of ten, but about one magnetic run in fifty ended in another state."}, "notes": ["A learned potential took the relaxation's first steps, and DFT finished it. No distortion of lower symmetry was looked for, except any that an order of spins or orbitals brings, so the crystal may be unstable against one.", "The values with spin–orbit coupling rest on a further run, with no atom moved. All the others leave it out.", "The hull is built from a list of measured and predicted phases of these elements, in the same method. Most of those were relaxed by a learned potential and then loosely by DFT, which in a few left the potential's cell as it was.", "In our tests the cohesive energies of 22 transition metals missed by 0.4 eV per atom on average, and a compound carries its elements' errors in proportion.", "The states at the Fermi level are averaged over about 0.1 eV.", "The formation energy is relative to ω-Zr (lower in r²SCAN than its usual form), ω-Ti (lower in r²SCAN than its usual form) and fcc Ir.", "Our list of phases has no other structure of this formula, so none was compared."], "structure": {"cell": {"a": 4.058, "b": 5.615, "c": 8.15}, "sites": [["Zr", "4i", 0, 0, 0.2981], ["Ti", "2b", 0, 0.5, 0.5], ["Ir", "4g", 0, 0.2632, 0]], "relaxed_in": "r²SCAN", "before_relaxation": {"source": "a calculated one from the Alexandria database", "space_group": "Immm", "cell": {"a": 4.077, "b": 5.617, "c": 8.216}, "sites": [["Zr", "4i", 0, 0, 0.2973], ["Ti", "2b", 0, 0.5, 0.5], ["Ir", "4g", 0, 0.2641, 0]]}}, "values": {"formation_energy_eV_per_atom": -0.827, "energy_above_hull_meV_per_atom": 64, "cohesive_energy_eV_per_atom": 6.89, "band_gap_eV": 0.0, "states_at_fermi_level_per_eV_per_atom": 0.92, "unenhanced_sommerfeld_coefficient_mJ_per_K2_per_mol_of_atoms": 2.17, "density_g_per_cm3": 10.99, "volume_Å3_per_atom": 18.57, "magnetic_order": "none", "formation_energy_with_spin_orbit_eV_per_atom": -0.831, "band_gap_with_spin_orbit_eV": 0.0, "states_at_fermi_level_with_spin_orbit_per_eV_per_atom": 0.98, "dimensions_of_bonding": 3, "is_polar": false, "nearest_neighbours_Å": {"Ti–Ir": 2.51, "Zr–Ir": 2.84}, "neighbours": {"Zr": "6 Ir (2 at 2.84 and 4 at 2.93 Å), 4 Ti (2 at 3.17 and 2 at 3.25 Å) and 5 Zr (1 at 3.29 and 4 at 3.55 Å)", "Ti": "4 Ir at 2.51 Å and 8 Zr (4 at 3.17 and 4 at 3.25 Å) [distorted icosahedron]", "Ir": "2 Ti at 2.51 Å, 2 Ir at 2.66 and 2.96 Å and 6 Zr (2 at 2.84 and 4 at 2.93 Å)"}, "lowest_mixture_of_other_formulas": [{"formula": "ZrTiIr", "space_group": "Imma", "share_of_atoms": 0.6, "formation_energy_eV_per_atom": -0.837, "structure_is_from": "Alexandria"}, {"formula": "ZrIr", "space_group": "Cmcm", "share_of_atoms": 0.4, "formation_energy_eV_per_atom": -0.972, "structure_is_from": "the Materials Project"}], "energy_above_that_mixture_meV_per_atom": 64}, "notes_on_the_results": {"notes": ["No lower state came from starting with parallel or opposed spins."]}, "run_times": {"relaxation_and_ground_state": ["The learned potential PET-MAD, first guess at the structure, which DFT may not use (5 atoms): 13 s on 4 vCPUs (AMD EPYC).", "r²SCAN single point, 14 runs: from 8 s (5 atoms, 432 k-points, light settings) to 29 s (10 atoms, 216 k-points, spin-polarised, light settings) on 4 vCPUs (AMD EPYC), summing to 3.6 min.", "r²SCAN single point, 3 runs (10 atoms, spin-polarised, light settings): from 14 s (288 k-points) to 16 s (216 k-points) on 16 vCPUs (AMD EPYC), summing to 45 s.", "r²SCAN relaxation (5 atoms, 576 k-points, 6 steps): 23 s on 4 vCPUs (AMD EPYC).", "r²SCAN single point with band energies (5 atoms, 576 k-points, bands at 331 k-points): 13 s on 4 vCPUs (AMD EPYC).", "r²SCAN single point with density of states (5 atoms, 7×7×7 k-mesh, 14×14×14 k-mesh for the density of states): 12 s on 4 vCPUs (AMD EPYC).", "r²SCAN+SOC single point with density of states (5 atoms, 7×7×7 k-mesh, 14×14×14 k-mesh for the density of states): 20 s on 16 vCPUs (AMD EPYC).", "Together these used 36 vCPU-minutes."]}}